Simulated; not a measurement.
{"formula": "Bi2WO6", "space_group": "Pca2_1", "property": "point defect", "of": {"defect": "W vacancy"}, "method": {"name": "r²SCAN supercell at one k-point, searched from several starting structures in PBEsol, corrected for its size, and set against HSE06's band edges", "program": "VASP 6.6.1, with our DFT code for the band edges and the permittivity, and pydefect 0.10.1 for the correction", "known_error": "This sort of defect wasn't checked systematically, but donors' levels deeper than 0.1 eV were 0.4 eV from measured ones on average, and anion vacancies' 0.6 eV; formation energies were 0.5 eV off for Schottky and Frenkel pairs, nearly all in halides, and a like calculation of neutral oxygen vacancies was 0.8 eV off."}, "notes": ["Charges from +4 to −6 were calculated, in a supercell of 144 atoms whose images lie 11.0 Å apart. There, at one mean-value k-point, away from Γ, VASP relaxed 110 defect structures with PBEsol, and then, with r²SCAN, the best at each charge that the defect held. A relaxation stops, often at its first step in the second functional, once it is predicted to gain under 4 meV more in the first or 8 meV in the second, and that gain is counted. One that runs out of steps may have up to 50 meV left. The size correction (after Kumagai and Oba) uses a static permittivity of 34 to 49 by axis.", "The band edges are HSE06's, by our DFT code, 3.4 eV apart. Aligned by the mean electrostatic potential, HSE06's valence-band top lies 0.54 eV below r²SCAN's, and its conduction-band bottom 0.33 eV above r²SCAN's, whose gap is 2.48 eV with the supercell's settings. These values leave out spin–orbit coupling, which narrows the ground state's gap by 0.03 eV. Unless it is said below, a deep level stays put while those edges move, so its depth changes by that edge's shift.", "Each charge's spin was chosen at a k-point that splits degenerate levels, and in PBEsol unless another came close there, so a higher one may be the true one. Only the nearest neighbours are listed, so longer bonds may be left out."], "caution": "Some of these results are doubtful; see the notes after them.", "values": {"stable_charges": null, "transition_levels": null}, "structure": {"cell": {"a": 5.48, "b": 16.569, "c": 5.5}, "sites": [["Bi", "4a", 0.0228, 0.0768, 0], ["Bi", "4a", 0.0242, 0.5768, 0.4917], ["W", "4a", -0.0042, 0.7503, 0.0297], ["O", "4a", 0.0701, 0.1422, 0.6092], ["O", "4a", 0.0755, 0.643, 0.0977], ["O", "4a", 0.2149, 0.7694, 0.7952], ["O", "4a", 0.2283, 0.2688, 0.8498], ["O", "4a", 0.2356, 1.0003, 0.2863], ["O", "4a", 0.2352, 0.5005, 0.7766]], "relaxed_in": "r²SCAN", "starting_structure": "a measured one from the Crystallography Open Database"}, "ground_state": {"method": "r²SCAN", "program": "our DFT code", "energy_above_hull_meV_per_atom": 0, "magnetic_order": "none"}, "notes_on_the_results": {"notes": ["The defect's levels aren't settled, since at a charge of −5 a run didn't finish or didn't settle.", "The study goes on without counting those runs of the defect, so none of the numbers below is settled. As the Fermi level rises through the gap, the defect's charge goes from +4 to +1, then −1, then −2, then −3, then −6. (+4/+1) lies 0.83 eV above the valence-band top and 2.53 eV below the conduction-band bottom. It takes more than one electron at once (negative U), and there the charge +3 lies 0.07 eV higher and +2 lies 0.52 eV higher. (+1/−1) isn't settled: at a charge of 0, a further hole may well be held like the one before it, but this method can't show by how much. Whatever that state's energy, the charges +1 and −1 cross 1.23 eV above the valence-band top and 2.12 eV below the conduction-band bottom, so the acceptor level is at least that deep. The charge of +1 may not be stable at all, since the state at a charge of 0 may lie lower. (−1/−2) lies 1.73 eV above the valence-band top and 1.62 eV below the conduction-band bottom. (−2/−3) lies 1.89 eV above the valence-band top and 1.46 eV below the conduction-band bottom. (−3/−6) lies 1.91 eV above the valence-band top and 1.44 eV below the conduction-band bottom. It takes more than one electron at once (negative U), and there the charge −4 lies 0.21 eV higher and −5 lies 0.41 eV higher with its hole self-trapped (and its self-interaction taken out).", "At a charge of −6, its 6 nearest O (at first 1.79 to 2.18 Å away) move by 0.2 to 0.4 Å outwards. At a charge of −3, with one unpaired electron and 90% of the atoms' spin on two O, one O atom nearby moves 1.3 Å, and then has 1 O at 1.34 Å. At a charge of −2, with two unpaired electrons and 93% of the atoms' spin on two O, its 6 nearest O (at first 1.79 to 2.18 Å away) move by up to 0.4 Å outwards and 0.7 Å inwards, and two O have formed a bond of 1.23 Å. At a charge of −1, with one unpaired electron and 88% of the atoms' spin on three O, one O atom nearby moves 2.6 Å, into the empty site, and then has 2 O at 1.33 to 1.40 Å. At a charge of +1, with one unpaired electron and 96% of the atoms' spin on four O, one O atom nearby moves 1.8 Å, and then has 1 O at 1.32 Å, while one other O atom moves 1.3 Å towards the site, and 4 atoms have between them formed 2 O–O bonds of 1.28 to 1.32 Å.", "Formation energy, not settled: 5.35 eV with the Fermi level in mid-gap (2.08 eV at the valence-band top and −3.73 eV at the conduction-band bottom), under the conditions of growth that favour the defect most, with a chemical potential, counted from the element at 0 K, of −6.88 eV for W, in equilibrium with O₂ gas at 1000 K and 1 bar and solid Bi₂O₃ from the Materials Project. Under the conditions that favour it least, it costs 4.86 eV more. Where the energy is below zero, the defect would form until it had moved the Fermi level.", "At a charge of −2 the defect can capture a hole from the valence-band top, which frees 1.73 eV. Its luminescence isn't settled, since its levels aren't, so these numbers are only for information. The atoms then rearrange, by 20.6 amu^½ Å in mass-weighted distance, and give 1.12 eV to phonons, so the emission peaks at 0.61 eV. Of that relaxation, 0.15 eV is the correction for the cell's size, mostly for the ions' polarisation beyond it. The motion and its forces are only those within the cell. An atom moves by 1.5 Å or more, so that distance is too long if a like site lies nearer. By the forces that set off that motion, the phonons' mean energy is 15 meV, and so the Huang–Rhys factor is 75. That makes the band 0.30 eV wide at half its height in the cold, and 0.57 eV at 300 K. The two states' parabolas cross 0.08 eV up, which is the classical barrier to capture without light. Any error in HSE06's gap passes into these energies.", "At a charge of −4 or above, the vacancy's holes can bond the anions around it in many ways. So further starting structures brought those anions together, or moved one towards the empty site. The most promising new structures, if any, were also relaxed in r²SCAN, and count where it finds them clearly lower. A still lower one isn't ruled out. At a charge of −6 the correction for the cell's size is 1.7 eV. It takes the charge as a point, and hasn't been tested here at so high a charge, so what rests on that state is less sure than usual.", "These further numbers aren't settled. A state at a charge of 0 isn't counted, since this method can't put a further, loosely held hole on the same footing as the trapped first one. If it is counted, then by r²SCAN's own states, at +4, +3, +2, +1, 0, −1, −2, −3, −4 and −6, without the trapped one, the metastable (0/−1) lies 0.84 eV above the valence-band top.", "The remaining notes are on the crystal's structure and ground state.", "Without spin–orbit coupling, a wide gap in r²SCAN of an oxide of Bi is typically within about 10% of the measured edge of absorption."]}, "run_times": {"this_property": ["Our DFT code, r²SCAN single point (36 atoms, 18 k-points): 54 s on 4 vCPUs (Intel Xeon Platinum 8488C).", "Our DFT code, HSE06 single point with band energies (36 atoms, 18 k-points, bands at 1 k-point): 3.6 min on 16 vCPUs (AMD EPYC).", "Our DFT code, r²SCAN single point with band energies (36 atoms, 36 k-points, bands at 4 k-points): 41 s on 4 vCPUs (AMD EPYC).", "Our DFT code, r²SCAN DFPT Γ-point phonons, permittivity and Born charges with their ground state (36 atoms, 32 k-points, further k-points of its own for the field's response): 10 s on one H100 GPU.", "pydefect, finite-size charge corrections, 134 runs: 2 to 13 s each on 4 vCPUs, summing to 7.0 min.", "Its runs, timed or not, include those on the perfect crystal, and any on an element, but not those behind its hull of competing phases."]}}